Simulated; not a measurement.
{"formula": "CaSnO3", "space_group": "Pnma", "property": "the elastic constants, and the bulk, shear and Young's moduli", "method": {"name": "small strains, starting from the crystal as relaxed in revPBE+D3", "program": "our DFT code", "run_in": "revPBE+D3", "as_run": ["Our DFT code strained the relaxed crystal, in revPBE+D3."], "in_general": "The cell is strained slightly along each independent direction, its atoms are relaxed, and the elastic constants are read from the stresses, in the ground state's own method and magnetic order. The moduli are Hill's means for a dense polycrystal at 0 K. They say how a perfect crystal gives at first, and nothing of when it yields or breaks. Our DFT code, VASP or ABINIT gives the forces and stresses, and our own scripts fit the constants to them. Outside our DFT code they also relax the atoms, and they correct VASP's stress for its cutoff."}, "notes": ["Our DFT code strained the relaxed crystal, in revPBE+D3."], "values": {"bulk_modulus_in_GPa": 147, "shear_modulus_in_GPa": 80, "Young's_modulus_in_GPa": 203}, "structure": {"cell": {"a": 5.716, "b": 7.934, "c": 5.535}, "sites": [["Ca", "4c", 0.0546, 0.25, 0.4858], ["Sn", "4a", 0, 0, 0], ["O", "4c", 0.4584, 0.25, 0.6084], ["O", "8d", 0.199, 0.5564, 0.695]], "relaxed_in": "revPBE+D3", "starting_structure": "a measured one from the Crystallography Open Database"}, "notes_on_the_results": {"notes": ["Elastic constants in GPa (atoms relaxed under strains of about 1%, x along a and y in the plane of a and b): C₁₁ = 274, C₁₂ = 89.5, C₁₃ = 107, C₂₂ = 252, C₂₃ = 87.1, C₃₃ = 235, C₄₄ = 71.8, C₅₅ = 81.5, C₆₆ = 89.5.", "A polycrystal, by Hill's mean: bulk modulus 147 GPa, shear modulus 80.0 GPa, Young's modulus 203 GPa, Poisson's ratio 0.27."]}, "run_times": {"this_calculation": ["Our DFT code, revPBE+D3 relaxation in a fixed cell for the elastic constants, 6 runs (20 atoms, 72 k-points, 4 steps): 8 to 24 s each on 16 vCPUs, summing to 75 s.", "Our DFT code, revPBE+D3 relaxation in a fixed cell for the elastic constants (20 atoms, 72 k-points, 1 step): 8 s on 4 vCPUs (AMD EPYC).", "Together these used 21 vCPU-minutes."]}}